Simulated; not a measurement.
{"formula": "BeSnAsP", "space_group": "Cc", "property": "surface energy and band edges", "of": {"face": "(0 0 1)", "terminations": ["half a plane of AsP, with BeSn at 1.38 Å beneath it as cut", "half a plane of AsP, with BeSn at 1.38 Å beneath it as cut"]}, "method": {"name": "r²SCAN on a slab, with HSE06 for the band edges that are marked so", "program": "dft", "known_error": "In our tests on ten faces, ionisation energies were on average 0.4 eV off in HSE06 and 0.8 in r²SCAN, and up to 1.1 and 1.7 too low (MgO), and seven faces' affinities 0.3 and 0.4 eV off on average, and up to 0.9 and 1.2; the surface energy is untested."}, "notes": ["The band edges are the crystal's own, and leave out the face's states in the gap, which either side may hold.", "The cut leaves half of one plane on each side, and a face that ends in a whole plane can have very different values.", "The slab's two sides end in the same planes, but their atoms may lie differently, so its energy and stress are their means, and any pair of numbers has one for each.", "The slab is bare and stoichiometric. A learned potential (PET-OMat) chose its cut and starting positions, from which r²SCAN relaxed it, with its middle held. A reconstruction may have been missed.", "The values leave out spin–orbit coupling."], "caution": "Some of these results are doubtful; see the notes after them.", "values": {"mean_surface_energy_J_per_m2": 0.99, "ionisation_energy_eV": [5.31, 5.31], "electron_affinity_eV": [4.3, 4.31], "ionisation_energy_hse06_eV": [5.5, 5.51], "electron_affinity_hse06_eV": [4.11, 4.12], "empty_surface_states_below_conduction_bottom_eV": 0.48, "mean_tensile_surface_stress_averaged_over_directions_N_per_m": 1.0, "outer_atoms_move_out_from_slab_middle_A": [{"As": 0.04, "P": -0.03}, {"As": 0.05, "P": -0.04}]}, "structure": {"cell": {"a": 7.8, "b": 7.793, "c": 6.754, "beta": 125}, "sites": [["Be", "4a", 0, 0.1161, 0], ["Sn", "4a", 0.0118, 0.3711, 0.4994], ["As", "4a", 0.354, 0.152, 0.2493], ["P", "4a", 0.406, 0.4002, 0.7498]], "relaxed_in": "r²SCAN", "starting_structure": "a calculated one from the Open Quantum Materials Database", "slab": {"atoms": 64, "thickness_A": 22.1, "surface_cell": {"a": 5.51, "b": 11.03, "gamma": 90.0}}}, "ground_state": {"method": "r²SCAN", "program": "dft", "energy_above_hull_meV_per_atom": 5, "magnetic_order": "none"}, "notes_on_the_results": {"notes": ["Relaxing forms new As–P bonds of 2.41 Å.", "It moves As atoms by up to 1.0 Å, so the values are of a face that has rearranged, and may no longer end as it was cut.", "The cut breaks 3.3 Be–As (2.28 Å), 3.3 Be–P (2.19 to 2.20 Å), 3.3 Sn–As (2.60 Å) and 3.3 Sn–P (2.53 Å) bonds per nm², for the two new faces together.", "The remaining notes are on the crystal's structure and ground state.", "At its size, the gap in r²SCAN is typically 20 to 40% too narrow, by our tests, and can be under half the real one."]}, "run_times": {"this_property": ["The learned potential PET-OMat, first guess at the structure, which DFT may not use (8 atoms): 10 s on 4 vCPUs (AMD EPYC).", "The learned potential PET-OMat, screening and relaxations of candidate slabs, 5 runs (at most 128 atoms): from 55 s (1 face) to 3.6 min (13 faces) on 16 vCPUs, summing to 7.6 min.", "r²SCAN relaxation in a fixed cell (24 atoms, 9 k-points, cell with vacuum, 5 steps): 21 s on 16 vCPUs (AMD EPYC).", "r²SCAN single point (24 atoms, 25 k-points, cell with vacuum): 20 s on 16 vCPUs (AMD EPYC).", "r²SCAN single point, 3 runs (8 atoms): from 18 s (225 k-points) to 67 s (1,120 k-points) on 4 vCPUs, summing to 1.9 min.", "r²SCAN relaxation in a fixed cell, 7 runs (cell with vacuum): from 18 s (24 atoms, 9 k-points, 5 steps) to 54 s (64 atoms, 8 k-points, 7 steps) on 16 vCPUs (AMD EPYC), summing to 4.0 min.", "r²SCAN single point, 18 runs: from 12 s (16 atoms, 126 k-points) to 93 s (40 atoms, 80 k-points, cell with vacuum) on 16 vCPUs (AMD EPYC), summing to 11 min.", "r²SCAN single point, 7 runs: from 7 s (8 atoms, 63 k-points) to 23 s (24 atoms, 9 k-points, cell with vacuum) on 4 vCPUs (AMD EPYC), summing to 1.8 min.", "r²SCAN single point with band energies, 4 runs (cell with vacuum): from 51 s (40 atoms, 25 k-points, bands at 20 k-points) to 2.4 min (64 atoms, 18 k-points, bands at 22 k-points) on 16 vCPUs (AMD EPYC), summing to 5.0 min.", "r²SCAN single point with band energies, 2 runs (8 atoms, bands at 1 k-point): 8 s (45 k-points) and 12 s (100 k-points) on 4 vCPUs (AMD EPYC).", "HSE06 single point with band energies (8 atoms, 100 k-points, bands at 4 k-points): 31 s on 16 vCPUs (AMD EPYC).", "HSE06 single point, 4 runs (cell with vacuum): from 37 s (24 atoms, 9 k-points) to 2.0 min (48 atoms, 6 k-points) on 16 vCPUs (AMD EPYC), summing to 3.9 min.", "Together these used 9.0 vCPU-hours.", "These runs were for 6 cuts of its faces together."]}}